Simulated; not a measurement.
{"formula": "La2FeSnO6", "space_group": "R-3", "property": "magnetic ground state among collinear orders", "method": {"name": "r²SCAN+U (U = 2.5 eV on Fe)", "program": "dft", "known_error": "On oxides and halides with a U in our tests, it told rightly whether a magnet has a net moment or is an antiferromagnet in 158 of 184, missed measured ordered moments by 0.3 μB on average, and gave an order to 10 of 11 that really have none. Its competing phases and elements may have used any of our builds. Put on one zero, their energies agreed within 0.13 meV per atom in nine of ten, but about one magnetic run in fifty ended in another state."}, "notes": ["The moments are spins alone, and a site's is that within a sphere whose radius is about 0.4 of its atom's shortest bond.", "The values with spin–orbit coupling rest on a further run, with no atom moved and the spins started along c. All the others leave it out.", "In our tests on oxides, the gap in r²SCAN with a U missed measured ones by 0.5 eV on average, and was about as often too wide as too narrow."], "caution": "Some of these results are doubtful; see the notes after them.", "values": {"magnetic_order": "antiferromagnetic", "kind_of_order_is_decided_in_this_method": true, "net_moment_μB_per_formula_unit": 0.0, "site_moments_μB": {"Fe": [3.48, -3.48], "O": [0.03, -0.03]}, "with_spin_orbit": {"sizes_of_spin_moments_μB": {"Fe": 3.48}}, "without_it_on_the_same_k_points": {"sizes_of_spin_moments_μB": {"Fe": 3.48}}, "list_of_orders": [{"order": "the ground state's order (spins opposed in 2/3 of the Fe–Fe pairs at 5.62 Å)", "energy_meV_per_magnetic_atom": -6.6}, {"order": "spins opposed in all of the Fe–Fe pairs at 5.62 Å", "energy_meV_per_magnetic_atom": -4.9}, {"order": "spins opposed in 1/3 of the Fe–Fe pairs at 5.62 Å", "energy_meV_per_magnetic_atom": -4.6}, {"order": "parallel spins", "energy_meV_per_magnetic_atom": 0}]}, "structure": {"cell": {"a": 5.811, "c": 13.518}, "sites": [["La", "6c", 0, 0, 0.2489], ["Fe", "3a", 0, 0, 0], ["Sn", "3b", 0, 0, 0.5], ["O", "18f", 0.0113, 0.4146, 0.2514]], "relaxed_in": "r²SCAN+U (U = 2.5 eV on Fe)", "starting_structure": "a calculated one from the Alexandria database"}, "ground_state": {"method": "r²SCAN+U", "program": "dft", "energy_above_hull_meV_per_atom": 49}, "notes_on_the_results": {"notes": ["By their coarse meshes of k-points, the list's energies can be several meV off.", "The lowest calculated mixture of competing phases rests on the fitted energy of Fe, with which that metal's compounds are usually off by 0.1 eV for each of its atoms, and seldom by over 0.3. Alloys and other metal-rich compounds of Fe are left out in r²SCAN+U, and one of them might lower the mixture.", "Spins are opposed in 2/3 of the Fe–Fe pairs at 5.62 Å and in 2/3 at 5.81 Å. The spins form alternating (012) layers, 4.0 Å apart.", "This is the lowest state found from five collinear starts. The list's distances and energies, per Fe, are from rougher runs with fewer k-points, on the structure relaxed from parallel spins. With the full k-points, and relaxed only where that promised a gain, this state lies 6.6 meV per Fe below parallel spins. Relaxing this order promised next to no gain, so its structure is the one to which the parallel start relaxed. The list leaves out the state without moments, which lies at +1674.", "The electrons with a U may settle in several states, and this is the lowest that a search found in this cell."]}}